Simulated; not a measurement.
{"formula": "C8H6ClNO", "space_group": "P2_1/c", "property": "effective masses", "method": {"name": "r²SCAN+rVV10 without spin–orbit coupling or phonons, as the bare bands' conductivity masses, averaged over each edge's carriers at 300 K", "program": "The DFT code and BoltzTraP2 26.3.1"}, "notes": ["A carrier's mass is the harmonic mean over directions.", "The distance to the next band is the least at one k-point, among the states within 0.1 eV of the edge.", "Values are capped at 50 mₑ. A heavier mass is only rough, and the interpolation's noise can make it far too light.", "Coordinates of k are in the reciprocal axes of the conventional cell.", "The remaining notes are on the crystal's structure and ground state.", "In a crystal of molecules, the gap in r²SCAN+rVV10 was typically 35 to 45% narrower than by G₀W₀ in our tests."], "caution": "Some of these results are doubtful; see the notes after them.", "structure": {"cell": {"a": 3.97, "b": 12.295, "c": 14.463, "beta": 91.89}, "sites": [["C", "4e", 0.0143, 0.1018, 0.1505], ["C", "4e", 0.0772, 0.5468, 0.2708], ["C", "4e", 0.0784, 0.7099, 0.3674], ["C", "4e", 0.0602, 0.2417, 0.0414], ["C", "4e", 0.2582, 0.6065, 0.2074], ["C", "4e", 0.2637, 0.7344, 0.8036], ["C", "4e", 0.2469, 0.14, 0.0127], ["C", "4e", 0.3525, 0.714, 0.2217], ["H", "4e", -0.0109, 0.5374, 0.7414], ["H", "4e", 0.1331, 0.7388, 0.0118], ["H", "4e", 0.233, 0.189, 0.5449], ["H", "4e", 0.3267, -0.0108, 0.0763], ["H", "4e", 0.3437, 0.6512, 0.8166], ["H", "4e", 0.4964, 0.7565, 0.1707], ["O", "4e", 0.41, 0.1276, 0.9426], ["N", "4e", 0.2035, 0.0628, 0.0784], ["Cl", "4e", 0.3758, 0.542, 0.1059]], "relaxed_in": "r²SCAN+rVV10", "starting_structure": "a measured one from the Crystallography Open Database"}, "values": {"electron_mass_mₑ": 2.9, "electron_masses_by_direction_mₑ": {"at 19° from c": 1.2, "along b": 7.8, "at 19° from the normal to the bc plane": 9.1}, "electron_density_of_states_mass_mₑ": 4.5, "effective_density_of_conduction_states_at_300_K_per_cm3": 2.4e+20, "conduction_bottom_at": "zone-boundary point k = (0.5, 0, 0)", "distance_to_the_next_conduction_band_eV": 0.0, "hole_mass_mₑ": 4.3, "hole_masses_by_direction_mₑ": {"at 2° from a": 1.6, "at 2° from the normal to the ab plane": 18, "along b": "over 50"}, "hole_density_of_states_mass_mₑ": 5.4, "effective_density_of_valence_states_at_300_K_per_cm3": 3.2e+20, "valence_top_at": "zone-boundary point k = (0.5, 0, 0)", "distance_to_the_next_valence_band_eV": 0.0}, "ground_state": {"method": "r²SCAN+rVV10", "program": "dft", "energy_above_hull_meV_per_atom": 254, "magnetic_order": "none"}, "notes_on_the_results": {"notes": ["Holes, whose edge lies at the zone-boundary point k = (0.5, 0, 0): 1.58 mₑ at 2° from a, 17.7 at 2° from the normal to the ab plane and 72 along b, with a harmonic mean of 4.27. Their density-of-states mass, with all bands and valleys, is 5.43 mₑ. At the edge's own wavevector, the next band lies 0.03 eV lower. Among the states within 0.1 eV of the edge, that vertical distance falls to zero.", "The remaining notes are on the crystal's structure and ground state.", "Its cell's a ends 7% shorter than in the measured structure from which it began. The calculation leaves out thermal and zero-point expansion."], "on_the_method": {"known_error": "We have no test on crystals of molecules or on bands as narrow as its holes', whose masses depend strongly on the functional, and whose real carriers often hop as small polarons."}}, "run_times": {"this_property": ["r²SCAN+rVV10 single point with band energies, 6 runs (68 atoms, 12 k-points): from 7 s (bands at 5 k-points) to 1.8 min (bands at 320 k-points) on 16 vCPUs, summing to 4.5 min.", "BoltzTraP2, band interpolation and Boltzmann transport (68 atoms, 12 bands, 428 irreducible k-points): 13 s on 4 vCPUs (Intel Xeon).", "Together these used 72 vCPU-minutes."]}}